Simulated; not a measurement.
{"series": "Core levels after adsorption of SiF4 on monoclinic HfO₂(001)", "what_changes": "how the surface is ended", "about": "These values are gathered from the members' own records, and the series may have further members that aren't given here. A pair of members is compared in the methods that have both. The methods disagree on it if two put it in opposite orders, each by more than any stated margin, and it's otherwise too close to tell if one is within that margin. Signs are counted likewise. A percentage is null where the mean size is within the margin. Agreement between methods doesn't show that they're right.", "quantities": [{"quantity": "Si 2p3/2 binding energy from the clean face's vacuum level, in eV", "methods_and_checks": ["Plane-wave PAW DFT in VASP 6.6.1, as the difference of total energies with and without a core hole, corrected on a surface for the hole's periodic images. Each functional takes the same structure, which r²SCAN+rVV10 in our DFT code relaxed, mostly from a learned potential's proposal. Each element's binding energies are tied to one measured line, so the functionals' agreement on their size shows little, and it's their changes between members that test them. The runs have a frozen core, and on our test molecules r²SCAN's 2p shifts of Al, Si, P and S were on average 6 to 7% larger than all-electron PySCF's, by up to 0.6 eV, and some metals' were off by as large a share or more. A small shift whose initial- and final-state parts nearly cancel can be off by a larger one. A member with unlike atoms of an element gives the sort that its note names. Unless the quantity names an element, that atom can be of another element from one member to the next, as the one that binds comes first. Outside metals each face has its own zero, its vacuum level, so a change of binding energy between faces includes that of their potentials, and spectra wouldn't show it as it stands. Members can differ in their site and coverage, and their own records have the known errors."], "members": [{"member": "bare monoclinic HfO₂(001)", "note": "2p3/2 of Si in SiF4, bonded to 4 F, and to O of the surface; its sort is unchecked against measurements", "r²SCAN": 110.15, "HSE06": 110.23, "PBEsol": 109.8}, {"member": "fluorinated monoclinic HfO₂(001), with 7.6 bridging F per nm²", "note": "2p3/2 of Si in SiF4, bonded to 4 F, and to O of the surface; its sort is unchecked against measurements", "r²SCAN": 109.8, "HSE06": 109.93, "PBEsol": 109.45}, {"member": "aminated monoclinic HfO₂(001), with 3.8 bridging NH₂ and 3.8 bridging OH per nm²", "note": "2p3/2 of Si in SiF4, bonded to 4 F, and to O of the surface; its sort is unchecked against measurements", "r²SCAN": 108.11, "HSE06": 108.2, "PBEsol": 107.77}, {"member": "hydroxylated monoclinic HfO₂(001), with 7.6 bridging OH per nm²", "note": "2p3/2 of Si in SiF4, bonded to 4 F, and to O of the surface; its sort is unchecked against measurements", "r²SCAN": 108.75, "HSE06": 108.84, "PBEsol": 108.42}], "agreement": {"margin": 0.1, "all methods": {"on_each_member's_sign": {"agree": 4, "disagree": 0}, "on_each_pair's_order": {"agree": 6, "disagree": 0}}, "HSE06 against r²SCAN": {"on_each_member's_sign": {"agree": 4, "disagree": 0}, "on_each_pair's_order": {"agree": 6, "disagree": 0}, "mean_difference": 0.0975, "mean_absolute_difference_as_percent_of_the_mean_size": 0.1, "mean_absolute_difference_in_changes_between_members_as_percent_of_their_mean_size": 2.1}, "PBEsol against r²SCAN": {"on_each_member's_sign": {"agree": 4, "disagree": 0}, "on_each_pair's_order": {"agree": 6, "disagree": 0}, "mean_difference": -0.343, "mean_absolute_difference_as_percent_of_the_mean_size": 0.3, "mean_absolute_difference_in_changes_between_members_as_percent_of_their_mean_size": 1.0}}}, {"quantity": "shift from free SiF4's Si bonded to 4 F, in eV", "methods_and_checks": ["Plane-wave PAW DFT in VASP 6.6.1, as the difference of total energies with and without a core hole, corrected on a surface for the hole's periodic images. Each functional takes the same structure, which r²SCAN+rVV10 in our DFT code relaxed, mostly from a learned potential's proposal. Each element's binding energies are tied to one measured line, so the functionals' agreement on their size shows little, and it's their changes between members that test them. The runs have a frozen core, and on our test molecules r²SCAN's 2p shifts of Al, Si, P and S were on average 6 to 7% larger than all-electron PySCF's, by up to 0.6 eV, and some metals' were off by as large a share or more. A small shift whose initial- and final-state parts nearly cancel can be off by a larger one. A member with unlike atoms of an element gives the sort that its note names. Unless the quantity names an element, that atom can be of another element from one member to the next, as the one that binds comes first. Outside metals each face has its own zero, its vacuum level, so a change of binding energy between faces includes that of their potentials, and spectra wouldn't show it as it stands. Members can differ in their site and coverage, and their own records have the known errors."], "members": [{"member": "bare monoclinic HfO₂(001)", "note": "2p3/2 of Si in SiF4, bonded to 4 F, and to O of the surface; counted from free SiF4's Si bonded to 4 F; its sort is unchecked against measurements", "r²SCAN": -1.72, "HSE06": -1.74, "PBEsol": -1.79}, {"member": "fluorinated monoclinic HfO₂(001), with 7.6 bridging F per nm²", "note": "2p3/2 of Si in SiF4, bonded to 4 F, and to O of the surface; counted from free SiF4's Si bonded to 4 F; its sort is unchecked against measurements", "r²SCAN": -2.07, "HSE06": -2.04, "PBEsol": -2.14}, {"member": "aminated monoclinic HfO₂(001), with 3.8 bridging NH₂ and 3.8 bridging OH per nm²", "note": "2p3/2 of Si in SiF4, bonded to 4 F, and to O of the surface; counted from free SiF4's Si bonded to 4 F; its sort is unchecked against measurements", "r²SCAN": -3.76, "HSE06": -3.78, "PBEsol": -3.82}, {"member": "hydroxylated monoclinic HfO₂(001), with 7.6 bridging OH per nm²", "note": "2p3/2 of Si in SiF4, bonded to 4 F, and to O of the surface; counted from free SiF4's Si bonded to 4 F; its sort is unchecked against measurements", "r²SCAN": -3.13, "HSE06": -3.13, "PBEsol": -3.17}], "agreement": {"margin": 0.1, "all methods": {"on_each_member's_sign": {"agree": 4, "disagree": 0}, "on_each_pair's_order": {"agree": 6, "disagree": 0}}, "HSE06 against r²SCAN": {"on_each_member's_sign": {"agree": 4, "disagree": 0}, "on_each_pair's_order": {"agree": 6, "disagree": 0}, "mean_difference": -0.0025, "mean_absolute_difference_as_percent_of_the_mean_size": 0.7, "mean_absolute_difference_in_changes_between_members_as_percent_of_their_mean_size": 2.4}, "PBEsol against r²SCAN": {"on_each_member's_sign": {"agree": 4, "disagree": 0}, "on_each_pair's_order": {"agree": 6, "disagree": 0}, "mean_difference": -0.06, "mean_absolute_difference_as_percent_of_the_mean_size": 2.2, "mean_absolute_difference_in_changes_between_members_as_percent_of_their_mean_size": 1.4}}}, {"quantity": "F 1s binding energy from the clean face's vacuum level, in eV", "methods_and_checks": ["Plane-wave PAW DFT in VASP 6.6.1, as the difference of total energies with and without a core hole, corrected on a surface for the hole's periodic images. Each functional takes the same structure, which r²SCAN+rVV10 in our DFT code relaxed, mostly from a learned potential's proposal. Each element's binding energies are tied to one measured line, so the functionals' agreement on their size shows little, and it's their changes between members that test them. The runs have a frozen core, and on our test molecules r²SCAN's 2p shifts of Al, Si, P and S were on average 6 to 7% larger than all-electron PySCF's, by up to 0.6 eV, and some metals' were off by as large a share or more. A small shift whose initial- and final-state parts nearly cancel can be off by a larger one. A member with unlike atoms of an element gives the sort that its note names. Unless the quantity names an element, that atom can be of another element from one member to the next, as the one that binds comes first. Outside metals each face has its own zero, its vacuum level, so a change of binding energy between faces includes that of their potentials, and spectra wouldn't show it as it stands. Members can differ in their site and coverage, and their own records have the known errors."], "members": [{"member": "bare monoclinic HfO₂(001)", "note": "1s of F in SiF4, bonded to Si, and to Hf of the surface; the mean of 2 at 692.06 and 1 at 693.17 in r²SCAN; its sort is unchecked against measurements", "r²SCAN": 692.43, "HSE06": 692.37, "PBEsol": 692.34}, {"member": "fluorinated monoclinic HfO₂(001), with 7.6 bridging F per nm²", "note": "1s of F in SiF4, bonded to Si, and to Hf of the surface; its sort is unchecked against measurements", "r²SCAN": 691.46, "HSE06": 691.44, "PBEsol": 691.39}, {"member": "aminated monoclinic HfO₂(001), with 3.8 bridging NH₂ and 3.8 bridging OH per nm²", "note": "1s of F in SiF4, bonded to Si, and to Hf of the surface; its sort is unchecked against measurements", "r²SCAN": 689.98, "HSE06": 689.91, "PBEsol": 689.93}, {"member": "hydroxylated monoclinic HfO₂(001), with 7.6 bridging OH per nm²", "note": "1s of F in SiF4, bonded to Si, and to Hf of the surface; its sort is unchecked against measurements", "r²SCAN": 690.69, "HSE06": 690.63, "PBEsol": 690.64}], "agreement": {"margin": 0.1, "all methods": {"on_each_member's_sign": {"agree": 4, "disagree": 0}, "on_each_pair's_order": {"agree": 6, "disagree": 0}}, "HSE06 against r²SCAN": {"on_each_member's_sign": {"agree": 4, "disagree": 0}, "on_each_pair's_order": {"agree": 6, "disagree": 0}, "mean_difference": -0.0525, "mean_absolute_difference_as_percent_of_the_mean_size": 0.0, "mean_absolute_difference_in_changes_between_members_as_percent_of_their_mean_size": 1.8}, "PBEsol against r²SCAN": {"on_each_member's_sign": {"agree": 4, "disagree": 0}, "on_each_pair's_order": {"agree": 6, "disagree": 0}, "mean_difference": -0.065, "mean_absolute_difference_as_percent_of_the_mean_size": 0.0, "mean_absolute_difference_in_changes_between_members_as_percent_of_their_mean_size": 1.7}}}, {"quantity": "shift from free SiF4's F bonded to Si, in eV", "methods_and_checks": ["Plane-wave PAW DFT in VASP 6.6.1, as the difference of total energies with and without a core hole, corrected on a surface for the hole's periodic images. Each functional takes the same structure, which r²SCAN+rVV10 in our DFT code relaxed, mostly from a learned potential's proposal. Each element's binding energies are tied to one measured line, so the functionals' agreement on their size shows little, and it's their changes between members that test them. The runs have a frozen core, and on our test molecules r²SCAN's 2p shifts of Al, Si, P and S were on average 6 to 7% larger than all-electron PySCF's, by up to 0.6 eV, and some metals' were off by as large a share or more. A small shift whose initial- and final-state parts nearly cancel can be off by a larger one. A member with unlike atoms of an element gives the sort that its note names. Unless the quantity names an element, that atom can be of another element from one member to the next, as the one that binds comes first. Outside metals each face has its own zero, its vacuum level, so a change of binding energy between faces includes that of their potentials, and spectra wouldn't show it as it stands. Members can differ in their site and coverage, and their own records have the known errors."], "members": [{"member": "bare monoclinic HfO₂(001)", "note": "1s of F in SiF4, bonded to Si, and to Hf of the surface; the mean of 2 at -2.51 and 1 at -1.41 in r²SCAN; counted from free SiF4's F bonded to Si; its sort is unchecked against measurements", "r²SCAN": -2.15, "HSE06": -2.18, "PBEsol": -2.19}, {"member": "fluorinated monoclinic HfO₂(001), with 7.6 bridging F per nm²", "note": "1s of F in SiF4, bonded to Si, and to Hf of the surface; counted from free SiF4's F bonded to Si; its sort is unchecked against measurements", "r²SCAN": -3.11, "HSE06": -3.12, "PBEsol": -3.13}, {"member": "aminated monoclinic HfO₂(001), with 3.8 bridging NH₂ and 3.8 bridging OH per nm²", "note": "1s of F in SiF4, bonded to Si, and to Hf of the surface; counted from free SiF4's F bonded to Si; its sort is unchecked against measurements", "r²SCAN": -4.59, "HSE06": -4.64, "PBEsol": -4.6}, {"member": "hydroxylated monoclinic HfO₂(001), with 7.6 bridging OH per nm²", "note": "1s of F in SiF4, bonded to Si, and to Hf of the surface; counted from free SiF4's F bonded to Si; its sort is unchecked against measurements", "r²SCAN": -3.88, "HSE06": -3.92, "PBEsol": -3.88}], "agreement": {"margin": 0.1, "all methods": {"on_each_member's_sign": {"agree": 4, "disagree": 0}, "on_each_pair's_order": {"agree": 6, "disagree": 0}}, "HSE06 against r²SCAN": {"on_each_member's_sign": {"agree": 4, "disagree": 0}, "on_each_pair's_order": {"agree": 6, "disagree": 0}, "mean_difference": -0.0325, "mean_absolute_difference_as_percent_of_the_mean_size": 0.9, "mean_absolute_difference_in_changes_between_members_as_percent_of_their_mean_size": 1.6}, "PBEsol against r²SCAN": {"on_each_member's_sign": {"agree": 4, "disagree": 0}, "on_each_pair's_order": {"agree": 6, "disagree": 0}, "mean_difference": -0.0175, "mean_absolute_difference_as_percent_of_the_mean_size": 0.5, "mean_absolute_difference_in_changes_between_members_as_percent_of_their_mean_size": 1.6}}}, {"quantity": "shift from the substrate's own line, of a surface atom that the species has changed, in eV", "methods_and_checks": ["Plane-wave PAW DFT in VASP 6.6.1, as the difference of total energies with and without a core hole, corrected on a surface for the hole's periodic images. Each functional takes the same structure, which r²SCAN+rVV10 in our DFT code relaxed, mostly from a learned potential's proposal. Each element's binding energies are tied to one measured line, so the functionals' agreement on their size shows little, and it's their changes between members that test them. The runs have a frozen core, and on our test molecules r²SCAN's 2p shifts of Al, Si, P and S were on average 6 to 7% larger than all-electron PySCF's, by up to 0.6 eV, and some metals' were off by as large a share or more. A small shift whose initial- and final-state parts nearly cancel can be off by a larger one. A member with unlike atoms of an element gives the sort that its note names. Unless the quantity names an element, that atom can be of another element from one member to the next, as the one that binds comes first. Outside metals each face has its own zero, its vacuum level, so a change of binding energy between faces includes that of their potentials, and spectra wouldn't show it as it stands. Members can differ in their site and coverage, and their own records have the known errors."], "members": [{"member": "bare monoclinic HfO₂(001)", "note": "4f7/2 of surface Hf bonded to 4 O, and to 2 F of the species; its sort is unchecked against measurements", "r²SCAN": 0.43, "HSE06": 0.45, "PBEsol": 0.44}, {"member": "fluorinated monoclinic HfO₂(001), with 7.6 bridging F per nm²", "note": "4f7/2 of surface Hf bonded to 4 O and 2 F, and to F of the species; the mean of 1 at 0.40 and 1 at 0.88 in r²SCAN; its sort is unchecked against measurements", "r²SCAN": 0.64, "HSE06": 0.68, "PBEsol": 0.61}, {"member": "aminated monoclinic HfO₂(001), with 3.8 bridging NH₂ and 3.8 bridging OH per nm²", "note": "4f7/2 of surface Hf bonded to 5 O and N, and to F of the species; its sort is unchecked against measurements", "r²SCAN": 0.2, "HSE06": 0.23, "PBEsol": 0.19}, {"member": "hydroxylated monoclinic HfO₂(001), with 7.6 bridging OH per nm²", "note": "4f7/2 of surface Hf bonded to 6 O, and to F of the species; its sort is unchecked against measurements", "r²SCAN": 0.37, "HSE06": 0.39, "PBEsol": 0.35}], "agreement": {"margin": 0.1, "all methods": {"on_each_member's_sign": {"agree": 4, "disagree": 0}, "on_each_pair's_order": {"agree": 5, "disagree": 0, "too_close_to_tell": 1}}, "HSE06 against r²SCAN": {"on_each_member's_sign": {"agree": 4, "disagree": 0}, "on_each_pair's_order": {"agree": 5, "disagree": 0, "too_close_to_tell": 1}, "mean_difference": 0.0275, "mean_absolute_difference_as_percent_of_the_mean_size": 6.7, "mean_absolute_difference_in_changes_between_members_as_percent_of_their_mean_size": 5.1}, "PBEsol against r²SCAN": {"on_each_member's_sign": {"agree": 4, "disagree": 0}, "on_each_pair's_order": {"agree": 5, "disagree": 0, "too_close_to_tell": 1}, "mean_difference": -0.0125, "mean_absolute_difference_as_percent_of_the_mean_size": 4.3, "mean_absolute_difference_in_changes_between_members_as_percent_of_their_mean_size": 9.4}}}]}